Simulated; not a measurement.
{"formula": "GdBi2O4Cl", "space_group": "P4/mmm", "property": "surface energy and band edges", "of": {"face": "(0 0 1)", "termination": "half a plane of Cl, with Bi at 2.00 Å beneath it as cut"}, "method": {"name": "r²SCAN on a slab, with HSE06 for the band edges that are marked so", "program": "dft", "known_error": "Magnets with a gap are untested, and on ten faces of other crystals ionisation energies were on average 0.8 eV too low in r²SCAN and 0.4 eV off in HSE06, and up to 1.7 and 1.1 too low."}, "notes": ["The slab was started in the crystal's magnetic order, and no other was tried at the face.", "The moments are sizes, for each element's outermost atoms, however deep those lie. Each is within a sphere whose radius is about 0.4 of its atom's shortest bond, so a change in that bond at the face changes the value by that alone.", "The cut leaves half of one plane on each side, and a face that ends in a whole plane can have very different values.", "The cut breaks 26.5 Bi–Cl (3.40 Å) bonds per nm², for the two new faces together.", "The slab's atoms weren't shaken in DFT, so any distortion that orders the orbitals at the face may have been missed. In our tests with a U on six faces whose ions have a choice of orbitals, shaking lowered two surface energies, by 12 and 23%.", "The slab is bare and stoichiometric. A learned potential (PET-OMat, with Tb for Gd) chose its cut and starting positions, from which r²SCAN relaxed it, with its middle held. A reconstruction may have been missed.", "The remaining notes are on the crystal's structure and ground state.", "The gap in r²SCAN is typically 20 to 30% too narrow, by our tests.", "With spin–orbit coupling a gap in r²SCAN is usually too narrow, so it needn't be nearer the real one than the gap without.", "r²SCAN can choose the wrong magnetic order, or give one to a crystal that really has none."], "structure": {"cell": {"a": 3.885, "c": 9.02}, "sites": [["Gd", "1a", 0, 0, 0], ["Bi", "2h", 0.5, 0.5, 0.2787], ["O", "4i", 0, 0.5, 0.157], ["Cl", "1b", 0, 0, 0.5]], "relaxed_in": "r²SCAN", "starting_structure": "a measured one from the Crystallography Open Database", "slab": {"atoms": 48, "thickness_A": 27.1, "surface_cell": {"a": 5.49, "b": 5.49, "gamma": 90.0}}}, "values": {"surface_energy_J_per_m2": 0.38, "ionisation_energy_eV": 6.97, "electron_affinity_eV": 5.18, "ionisation_energy_hse06_eV": 7.42, "electron_affinity_hse06_eV": 5.07, "gap_at_face_eV": 1.79, "tensile_surface_stress_averaged_over_directions_N_per_m": 0.1, "outer_atoms_move_out_from_slab_middle_A": {"Cl": -0.34}, "moment_within_spheres_of_topmost_atoms_μB": {"Gd": 6.89}, "their_moment_within_spheres_in_the_crystal_μB": {"Gd": 6.89}}, "ground_state": {"method": "r²SCAN", "program": "dft", "energy_above_hull_meV_per_atom": 0, "magnetic_order": "antiferromagnetic"}, "notes_on_the_results": {"notes": ["The values leave out spin–orbit coupling, which takes the crystal's gap from 1.79 to 1.63 eV, and can move both band edges."]}, "run_times": {"this_property": ["The learned potential PET-OMat, first guess at the structure, which DFT may not use (16 atoms): 11 s on 4 vCPUs (AMD EPYC).", "The learned potential PET-OMat, screening and relaxations of candidate slabs, 4 runs: from 64 s (at most 96 atoms, 1 face) to 5.5 min (at most 96 atoms, 12 faces) on 16 vCPUs (AMD EPYC), summing to 10 min.", "r²SCAN relaxation in a fixed cell, 6 runs (spin-polarised, cell with vacuum): from 16 s (32 atoms, 9 k-points, 5 steps) to 3.8 min (144 atoms, 3 k-points, 8 steps) on 16 vCPUs (AMD EPYC), summing to 11 min.", "r²SCAN single point, 8 runs (spin-polarised, cell with vacuum): from 24 s (32 atoms, 16 k-points) to 1.9 min (144 atoms, 4 k-points) on 16 vCPUs (AMD EPYC), summing to 7.4 min.", "r²SCAN single point, 4 runs (spin-polarised): from 19 s (16 atoms, 48 k-points) to 33 s (32 atoms, 9 k-points, cell with vacuum) on 4 vCPUs (AMD EPYC), summing to 1.7 min.", "r²SCAN single point with band energies, 3 runs (spin-polarised, cell with vacuum): from 45 s (48 atoms, 16 k-points, bands at 17 k-points) to 6.0 min (144 atoms, 4 k-points, bands at 13 k-points) on 16 vCPUs (AMD EPYC), summing to 9.6 min.", "r²SCAN single point with band energies (16 atoms, 32 k-points, bands at 1 k-point, spin-polarised): 12 s on 4 vCPUs (AMD EPYC).", "HSE06 single point with band energies (16 atoms, 32 k-points, bands at 1 k-point, spin-polarised): 23 s on 16 vCPUs (AMD EPYC).", "HSE06 single point, 3 runs (spin-polarised, cell with vacuum): from 2.0 min (32 atoms, 9 k-points) to 11 min (96 atoms, 3 k-points) on 16 vCPUs (AMD EPYC), summing to 16 min.", "Together these used 15 vCPU-hours.", "These runs were for 3 cuts of its faces together."]}}